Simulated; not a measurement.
{"formula": "MnZrO3", "space_group": "R-3", "property": "band gap and magnetic moments under pressure", "method": {"name": "r²SCAN+U (U = 1.7 eV on Mn), from cells of slightly less and more volume with the shape and atoms relaxed, at 0 K", "program": "dft", "known_error": "In our tests of r²SCAN on nine mostly stiff crystals without moments, the gap's dE/d ln V was on average 1.0 eV from the measured one and its dE/dP 7 meV per GPa, though a soft crystal's error per GPa can be many times that, and those tests say nothing of a magnet's slopes."}, "notes": ["The remaining notes are on the crystal's structure and ground state.", "In our tests on oxides of divalent Mn or Ni, the gap in r²SCAN with a U was mostly too narrow, by up to 1.8 eV.", "r²SCAN+U can choose the wrong magnetic order, or give one to a crystal that really has none."], "caution": "The crystal's structure or ground state is in some doubt; see the notes after the results.", "structure": {"cell": {"a": 5.44, "c": 14.436}, "sites": [["Mn", "6c", 0, 0, 0.14], ["Zr", "6c", 0, 0, 0.3551], ["O", "18f", 0.0142, 0.3064, 0.2534]], "relaxed_in": "r²SCAN+U (U = 1.7 eV on Mn)", "starting_structure": "a calculated one from the Materials Project"}, "values": {"gap_slope_with_pressure_meV_per_GPa": -31.8, "gap_slope_with_log_volume_eV": 4.81, "least_direct_gap_slope_with_log_volume_eV": 4.82, "log_moment_slope_with_log_volume": 0.1, "hydrostatic_bulk_modulus_GPa": 151}, "ground_state": {"method": "r²SCAN+U", "program": "dft", "energy_above_hull_meV_per_atom": 40, "band_gap_eV": 3.63, "magnetic_order": "antiferromagnetic"}, "notes_on_the_results": {"notes": ["With 2% less and more volume (steps of 0.02 in ln V), and the shape and atoms relaxed, in the same magnetic order, the pressure changes by +3.14 and −2.91 GPa, which is a bulk modulus of 151 GPa. Each 1% of volume changes a by 0.23% and c by 0.54%.", "The r²SCAN+U gap changes by −97 meV when squeezed and by +95 meV when stretched, so dE/d ln V is 4.81 eV and dE/dP is −31.8 meV per GPa.", "The least direct gap changes by −98 meV when squeezed and by +95 meV when stretched, so its dE/d ln V is 4.82 eV and its dE/dP is −31.8 meV per GPa.", "The integral of the spin density's size, which is 0.97 μB per atom, changes by −0.21% when squeezed and by +0.20% when stretched, so d ln m/d ln V is 0.10.", "The remaining notes are on the crystal's structure and ground state.", "Another structure of this formula, one from the Materials Project in space group R3c, lies 12 meV per atom below the crystal."]}, "run_times": {"this_property": ["r²SCAN+U relaxation in a fixed cell, 5 runs (10 atoms, 7×7×7 k-mesh, spin-polarised): from 13 s (1 step) to 36 s (4 steps) on 16 vCPUs (Intel Xeon), summing to 2.1 min.", "r²SCAN+U single point with band energies, 3 runs (10 atoms, 7×7×7 k-mesh, bands at 57 k-points, spin-polarised): 9 to 29 s each on 16 vCPUs, summing to 53 s.", "Together these used 48 vCPU-minutes."]}}